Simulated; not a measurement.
{"formula": "Bi2NiPdO6", "space_group": "P2_1/c", "property": "refractive index and optical absorption", "method": {"name": "r²SCAN+U by independent particles, moved to HSE06's gap, without excitons, local fields, phonons or spin–orbit coupling", "program": "dft", "known_error": "We have no test on magnets, and in our tests on 54 other crystals with direct gaps over 1.2 eV, it missed the refractive index measured below the gap by 3% on average."}, "notes": ["In a magnet one shift for all transitions is crude, and those within an ion's own shell, which colour many such crystals, are missing. If p, d or f levels of Bi form a band edge, spin–orbit coupling mixes them, which can brighten a weak or forbidden transition, though not one that parity forbids, and can shrink the spread between polarisations.", "Spin–orbit coupling, which is left out, narrows the band gap by an estimated 0.05 eV, and may move the onsets by as much.", "The onsets share the error of HSE06's gap. In our tests on 44 magnetic insulators of 3d metals, HSE06 missed the measured gap, mostly an edge of absorption, by 0.7 eV on average, and was usually too wide.", "The remaining notes are on the crystal's structure and ground state.", "In our tests on oxides of divalent Mn or Ni, the gap in r²SCAN with a U was mostly too narrow, by up to 1.8 eV.", "r²SCAN+U can choose the wrong magnetic order, or give one to a crystal that really has none."], "caution": "Some of these results are doubtful; see the notes after them.", "structure": {"cell": {"a": 5.45, "b": 5.76, "c": 9.446, "beta": 124.27}, "sites": [["Bi", "4e", 0.2419, 0.0644, 0.7338], ["Ni", "2a", 0, 0, 0], ["Pd", "2d", 0.5, 0, 0.5], ["O", "4e", 0.1563, 0.0383, 0.2542], ["O", "4e", 0.2092, 0.6818, 0.0266], ["O", "4e", 0.3554, 0.2175, 0.0616]], "relaxed_in": "r²SCAN+U (U = 2.4 eV on Ni)", "starting_structure": "a calculated one from the Alexandria database"}, "values": {"refractive_index_at_long_wavelengths": 2.87, "electronic_permittivity": 8.25, "refractive_index_at_589_nm": 3.5, "refractive_index_at_589_nm_by_polarisation": {"nearly perpendicular to the ab plane": 3.33, "along b": 3.45, "at 6° from a": 3.71}, "birefringence_at_long_wavelengths": 0.158, "birefringence_at_589_nm": 0.386, "abbe_number": null, "onset_of_direct_absorption_at_1_per_μm_eV": 1.93, "onset_above_band_gap_eV": 0.12, "onset_of_direct_absorption_at_10_per_μm_eV": 2.29, "direct_absorption_at_589_nm_per_μm": 4.5, "efficiency_of_an_ideal_solar_cell_0.5_μm_thick_by_direct_absorption_percent": 23.5}, "ground_state": {"method": "r²SCAN+U", "program": "dft", "energy_above_hull_meV_per_atom": 25, "magnetic_order": "antiferromagnetic"}, "notes_on_the_results": {"notes": ["Every transition is moved up by 0.82 eV, which makes the least direct gap 1.81 eV, as in HSE06. That is also its band gap.", "The transition across r²SCAN+U's least direct gap is forbidden or nearly so: its Kane energy 2|p|²/m is under 0.01 eV. The first transition at that point whose mean Kane energy is 1 eV or more lies 1.86 eV higher.", "Some polarisation reaches 1 per μm at 1.85 eV, and at 2.02 eV all of them do, a spread of 0.18 eV. The first polarisation lies at 19° from a and the last along c, 76° apart.", "Up to 9 eV, the mean ε₂, smoothed, has peaks of 5.3 at 2.6 eV, 9.2 at 3.8 eV, 8.0 at 5.3 eV and 7.7 at 7.1 eV.", "Light of 589 nm lies above the direct gap, so the index there is the real part of a complex one, which we haven't tested and which can change fast with the wavelength. The mean index rises by 0.0317 from 656 to 486 nm, for an Abbe number of 79.0, which doesn't count, since the crystal absorbs at or near those wavelengths.", "Sunlight (AM1.5G) offers 19.5 mA/cm² above the band gap of 1.81 eV, of which a film 500 nm thick on a mirror, with no reflection at its front, absorbs 17.0. With only the radiative loss of a perfect absorber with that gap, a film's efficiency would be 23.5%."]}, "run_times": {"this_property": ["HSE06 single point with band energies (40 atoms, 18 k-points, bands at 10 k-points, spin-polarised): 2.6 min on 32 vCPUs (AMD EPYC).", "r²SCAN+U single point with independent-particle optics, 2 runs (40 atoms, 80 k-points, spin-polarised): 85 s (1 k-point for the optics, 90 empty bands) and 72 min (150 empty bands) on 16 vCPUs (AMD EPYC).", "Together these used 21 vCPU-hours."]}}